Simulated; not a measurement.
{"formula": "C26H16N4O4", "space_group": "P-1", "property": "band gap under pressure", "method": {"name": "r²SCAN+rVV10, from cells of slightly less and more volume with the shape and atoms relaxed, at 0 K", "program": "dft", "known_error": "In our tests of r²SCAN on nine mostly stiff crystals without moments, the gap's dE/d ln V was on average 1.0 eV from the measured one and its dE/dP 7 meV per GPa, though a soft crystal's error per GPa can be many times that."}, "notes": ["Its molecules, chains or layers are only weakly bound to one another, so the modulus, and any slope per GPa, is rough."], "caution": "The crystal's structure or ground state is in some doubt; see the notes after the results.", "values": {"gap_slope_with_pressure_meV_per_GPa": -79.4, "gap_slope_with_log_volume_eV": 1.22, "least_direct_gap_slope_with_log_volume_eV": 1.04, "hydrostatic_bulk_modulus_GPa": 15.3}, "structure": {"cell": {"a": 5.465, "b": 7.217, "c": 12, "alpha": 76.47, "beta": 87.36, "gamma": 88.74}, "sites": [["C", "2i", 0.0213, 0.0572, 0.0392], ["C", "2i", 0.0914, 0.6643, 0.878], ["C", "2i", 0.0911, 0.3234, 0.3914], ["C", "2i", 0.1316, 0.7677, 0.5761], ["C", "2i", 0.1331, 0.7847, 0.9588], ["C", "2i", 0.1648, 0.4098, 0.2684], ["C", "2i", 0.1721, 0.2648, 0.5912], ["C", "2i", 0.1876, 0.8379, 0.46], ["C", "2i", 0.2176, 0.0111, 0.1131], ["C", "2i", 0.2451, 0.3387, 0.4775], ["C", "2i", 0.27, 0.1341, 0.191], ["C", "2i", 0.3236, 0.742, 0.0329], ["C", "2i", 0.3656, 0.8549, 0.1099], ["H", "2i", 0.0656, 0.5438, 0.2389], ["H", "2i", 0.2589, 0.7872, 0.6391], ["H", "2i", 0.2914, 0.275, 0.6596], ["H", "2i", 0.3581, 0.9124, 0.4318], ["H", "2i", 0.361, 0.4372, 0.2597], ["H", "2i", 0.4217, 0.4059, 0.4557], ["H", "2i", 0.4427, 0.6207, 0.0315], ["H", "2i", 0.5169, 0.822, 0.1667], ["O", "2i", 0.2223, 0.527, 0.8718], ["O", "2i", 0.4476, 0.1106, 0.2508], ["N", "2i", 0.0409, 0.8226, 0.3766], ["N", "2i", 0.1099, 0.2884, 0.1908]], "relaxed_in": "r²SCAN+rVV10", "starting_structure": "a measured one from the Crystallography Open Database"}, "ground_state": {"method": "r²SCAN+rVV10", "program": "dft", "energy_above_hull_meV_per_atom": 211, "band_gap_eV": 1.71, "magnetic_order": "none"}, "notes_on_the_results": {"notes": ["With 2% less and more volume (steps of 0.02 in ln V), and the shape and atoms relaxed, the pressure changes by +0.33 and −0.28 GPa, which is a bulk modulus of 15.3 GPa. Each 1% of volume changes a by 0.36%, b by 0.52% and c by 0.10%, and the angles too.", "The r²SCAN+rVV10 gap changes by −24 meV when squeezed and by +24 meV when stretched, so dE/d ln V is 1.22 eV and dE/dP is −79.4 meV per GPa.", "The least direct gap changes by −21 meV when squeezed and by +21 meV when stretched, so its dE/d ln V is 1.04 eV and its dE/dP is −68.1 meV per GPa.", "The remaining notes are on the crystal's structure and ground state.", "Its volume ends 7% smaller than in the measured structure from which it began. The calculation leaves out thermal and zero-point expansion.", "In our tests on crystals of molecules, so narrow a gap in r²SCAN+rVV10 was typically 25 to 40% narrower than HSE06's, which may itself be too narrow."]}, "run_times": {"this_property": ["r²SCAN+rVV10 relaxation in a fixed cell, 11 runs (50 atoms, 100 k-points): from 29 s (1 step) to 1.9 min (10 steps) on 16 vCPUs (Intel Xeon), summing to 13 min.", "r²SCAN+rVV10 single point with band energies, 3 runs (50 atoms, 24 k-points, bands at 43 k-points): 11 to 19 s each on 16 vCPUs (Intel Xeon), summing to 45 s.", "Together these used 3.8 vCPU-hours."]}}